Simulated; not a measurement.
{"formula": "P4O10", "space_group": "I-43m", "property": "relaxed structure and ground state", "method": {"name": "B3LYP", "program": "dft", "in_general": "The crystal is relaxed with density functional theory in a plane-wave PAW code, using B3LYP, a hybrid functional that was fitted to molecules, with a fifth of exact exchange, with spin. DFT starts from a learned potential's guess (PET-MAD or PET-OMat) where that lies near the starting structure, and from the starting structure too where the guess goes far. A few collinear magnetic orders are tried wherever a moment survives, and the relaxation keeps the starting symmetry unless such an order lowers it. All this is at 0 K, for perfectly ordered crystals, without zero-point energy, spin–orbit coupling, a Hubbard U or long-range dispersion forces. Here r²SCAN relaxes each crystal first and searches its magnetic orders. B3LYP then relaxes it again on a coarser k-mesh, and its energy is corrected to the usual mesh by the change that r²SCAN shows between the two. In HSE06, where we tested it, that leaves an error of about 2 meV per atom in an insulator, and up to 20 in a metal. Where both functionals give a crystal no moments and a gap of over 0.15 eV, and r²SCAN shows that the coarser mesh displaces its structure, that is corrected in the same way."}, "notes": ["Its formula, as written here, counts as 2 formula units."], "caution": "Some of these results are doubtful; see the notes after them.", "structure": {"cell": {"a": 8.094}, "sites": [["P", "8c", 0.1233, 0.1233, 0.1233], ["O", "8c", 0.2258, 0.2258, 0.2258], ["O", "12e", 0.2176, 0, 0]], "relaxed_in": "B3LYP", "starting_structure": "a measured one from the Crystallography Open Database", "before_relaxation": {"space_group": "R3c", "cell": {"a": 10.229, "c": 13.526}, "sites": [["P", "6a", 0, 0, 0], ["P", "18b", 0.0152, 0.1641, 0.1688], ["O", "6a", 0, 0, 0.3883], ["O", "18b", 0.0169, 0.1468, 0.0515], ["O", "18b", 0.0275, 0.2974, 0.207], ["O", "18b", 0.1417, 0.0169, 0.7004]]}}, "values": {"volume_Å3_per_atom": 18.94, "density_g_per_cm3": 1.78, "formation_energy_eV_per_atom": -2.034, "band_gap_eV": 7.96, "least_direct_gap_eV": 8.09, "magnetic_order": "none"}, "measured": ["The calculation began from the structure of COD 2310555 (Cruickshank, Acta Crystallographica 17, 677, 1964)."], "notes_on_the_results": {"notes": ["Relaxed P₄O₁₀ (its formula unit is taken as P₂O₅): space group I-43m, 14 atoms in the primitive cell, 18.94 Å³ per atom, 1.78 g/cm³", "The crystal began in space group R3c with 28 atoms in the primitive cell, and ended within 0.03 Å of this higher symmetry.", "Neighbours: P has 4 O (1 at 1.44 and 3 at 1.60 Å). O1 has 1 P at 1.44 Å. O2 has 2 P at 1.60 Å (123° apart).", "The strongest bonds, judged by their lengths, form separate P₄O₁₀ groups, and the shortest contact between those is O–O at 3.17 Å.", "DFT ends in this structure both from the starting structure and from a learned potential's guess. Those two relaxations were in r²SCAN, from whose result B3LYP went on.", "Formation energy: −2.034 eV per atom, from black P (space group Cmce; measured enthalpies usually start from red P or else from white P, which lies higher) and O₂ molecules.", "Magnetism: no moments.", "r²SCAN had relaxed the crystal to 17.31 Å³ per atom.", "The first relaxation, in r²SCAN, raised the starting structure's symmetry, so B3LYP began with the higher symmetry.", "Band gap (B3LYP): 7.96 eV, indirect, from H to Γ. The least direct gap is 8.09 eV, at Γ. On this structure r²SCAN's gap is 6.63 eV, and its least direct gap is 6.74 eV."], "on_the_method": {"caveats": ["Its layers, chains or molecules are all but unbound in this functional, so its volume probably depends on where the relaxation stopped."]}}, "run_times": {"this_calculation": ["r²SCAN single point, 4 runs: from 14 s (28 atoms, 2×2×2 k-mesh) to 41 s (28 atoms, 3×3×3 k-mesh, spin-polarised) on 4 vCPUs (Intel Xeon), summing to 2.0 min.", "r²SCAN single point (28 atoms, 108 k-points): 11 s on 16 vCPUs (Intel Xeon).", "r²SCAN relaxation, 6 runs (28 atoms): from 6 s (3×3×3 k-mesh, 2 steps) to 42 s (3×3×3 k-mesh, 17 steps) on 16 vCPUs (AMD EPYC), summing to 92 s.", "B3LYP relaxation (28 atoms, 2×2×2 k-mesh, 8 steps): 27 s on 16 vCPUs (AMD EPYC).", "r²SCAN single point with band energies, 2 runs (14 atoms, 32 k-points): 21 s (bands at 6 k-points) and 30 s (bands at 33 k-points) on 4 vCPUs (Intel Xeon).", "B3LYP single point with band energies (14 atoms, 3×3×3 k-mesh, bands at 1 k-point): 13 s on 16 vCPUs (Intel Xeon).", "Together these used 50 vCPU-minutes."]}}